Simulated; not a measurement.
{"material": "amorphous SiO₂/largely crystalline HfO₂ with an oxide layer of 75% V and 25% Lu", "family": "dipole layers between amorphous silica and largely crystalline hafnia", "design": {"dopant": "Lu", "codopant": "V", "share": 75}, "added_cations_1e14_per_cm2": {"Lu": 1.81, "V": 5.44}, "method": "Learned potentials made this structure. NEP89 quenched the two films, and PET-MAD relaxed them, and then, with every mass set to 25 u, melted the middle of the stack at 5000 K, held it at 3200 K for 4.5 ps, cooled it to 1400 K in 9 ps and then to 100 K, and relaxed it. r²SCAN at 500 eV (PAW, Γ point, dipole correction) then relaxed it for up to 12 steps, towards 0.12 eV/Å. Atoms tagged 0 stayed where the potentials put them, and those tagged 2 moved as one body. The undoped stacks' and crystalline oxides' values were calculated beforehand in the DFT code, with the same PAW files. A threshold shift is the vacuum step of a blank, which is the same stack with a layer of HfO₂, less this stack's.", "check_against_measurements": "This method missed its check: for six elements, differences between mean shifts were 0.32 V off, where 0.25 was allowed and predicting no change gives 0.44. That supports a large change's direction, and not its size. The other quantities are unchecked. No measured shift was compared for Lu. No measured shift was compared for V.", "limits": "There is no silicon channel, gate metal or fixed charge, and the layer was put at the interface by hand. The potentials have no explicit long-range electrostatics. PET-MAD's energies favour large dipoles more than r²SCAN's do, so it probably exaggerates differences between layers. The slab's free faces can set its gap. The melt's height is fixed by an assumed volume for each oxide, which the added thickness mostly repeats.", "note": "This is one small glass. Its step scatters from glass to glass by 0.6 to 1.2 V, depending on the layer, so only the mean of many is a prediction. A state's shares are as the DFT code divides it among the atoms, and another division would give other shares.", "zero_of_the_shifts": "The blank only adds HfO₂ to HfO₂, which should shift nothing, yet its vacuum step lies 0.26 ± 0.05 V from that of the stack with no layer, for an unknown cause. So the zero of these shifts is unsure by about that much, and those from the blank were mostly more negative than the measured ones. This layer's mean shift is negative from the blank and positive from the stack with no layer, so the calculation doesn't show which way it moves a threshold.", "threshold_shift_of_all_cells_V": {"mean": -0.112, "standard_error": 0.066, "cells": 127, "mean_from_the_stack_with_no_layer": 0.15}, "r2SCAN": {"vacuum_step_hafnia_less_silica_eV": -1.261, "slab_gap_eV": 2.211, "highest_filled_state_shares": {"O": 0.95, "Si": 0.0, "Hf": 0.04, "Lu": 0.0, "V": 0.0}, "lowest_empty_state_shares": {"O": 0.25, "Si": 0.0, "Hf": 0.02, "Lu": 0.0, "V": 0.73}, "threshold_shift_V": -0.564, "largest_force_left_eV_per_angstrom": 0.179, "dopants": {"Lu": {"effective_coordination_number": 5.65, "oxygen_bond_angstrom": 2.211, "share_of_its_oxygens_on_Si": 0.17, "share_of_its_oxygens_on_Hf": 0.67}, "V": {"effective_coordination_number": 3.61, "oxygen_bond_angstrom": 1.714, "share_of_its_oxygens_on_Si": 0.35, "share_of_its_oxygens_on_Hf": 0.39}}, "Si_O_Si_bridges": 43, "oxygens_on_one_Si": 10, "O_O_bonds": 0}, "structure_from_the_learned_potentials": {"cell_angstrom": [10.5, 10.5, 30.0], "elements": "O Si O O O O O O Si Si O O O Si O O O Si O O Si O O O Si Si O Si Si Si Si O O O O O O Si Si O Si O Si O O O O O Si Si O O O Si O O O Si O O Si O Si O O Si Si O O O O O Hf O O O Hf O O O O O O O O O Hf O Hf O O O O O O O Hf O O O O O Hf O Hf O O O Hf O Hf Hf Hf O O O Hf O Hf Hf O O O Hf Hf O Hf O Hf O O Hf O O O Hf O Hf Hf Hf O Hf O O O O O O Lu O Lu V O O O V V O O V O O V O O O O O O V", "tags": "11000011000111110101000110110001100010001001010111000100100101010110100021211122221122221212212211122111121222221212111121122122212211111212211111111111111111111111111111", "positions_angstrom": [[9.6, 3.778, 12.168], [0.719, 1.194, 9.432], [7.84, 9.416, 5.817], [8.157, 5.403, 7.606], [1.144, 0.239, 6.063], [3.814, 4.537, 5.804], [7.256, 9.063, 10.283], [6.824, 0.987, 9.822], [5.002, 1.686, 6.339], [2.759, 5.348, 6.767], [5.724, 2.92, 5.593], [2.862, 8.094, 15.126], [4.72, 10.036, 10.297], [2.23, 2.527, 15.544], [7.007, 4.367, 11.677], [4.325, 6.647, 13.342], [7.448, 3.324, 9.114], [8.562, 4.844, 11.549], [1.737, 1.59, 8.185], [3.576, 1.703, 12.269], [8.158, 5.497, 5.978], [0.932, 2.723, 5.865], [3.029, 6.828, 6.185], [9.053, 5.079, 10.013], [8.531, 9.14, 11.278], [9.995, 9.21, 8.869], [9.721, 8.506, 10.329], [0.421, 2.993, 11.727], [6.322, 9.556, 6.383], [4.019, 7.942, 6.801], [8.679, 4.283, 8.656], [5.223, 5.624, 10.185], [8.693, 6.164, 12.467], [1.177, 5.092, 6.665], [6.14, 9.698, 8.001], [0.122, 8.522, 5.82], [0.509, 1.705, 12.705], [4.744, 5.787, 8.663], [5.435, 4.437, 6.048], [9.903, 0.354, 8.918], [5.477, 4.328, 11.159], [5.652, 0.36, 5.722], [0.051, 3.935, 6.443], [6.798, 6.113, 14.729], [9.838, 3.474, 7.838], [5.181, 3.021, 10.237], [8.956, 8.503, 7.856], [1.246, 0.238, 10.696], [0.371, 0.191, 12.132], [6.211, 2.33, 9.208], [4.578, 7.365, 8.237], [5.369, 8.294, 5.969], [9.338, 4.465, 5.489], [6.851, 9.555, 13.575], [8.583, 6.984, 5.578], [2.973, 9.179, 6.71], [0.254, 2.558, 10.168], [1.333, 9.26, 6.667], [5.412, 1.902, 7.884], [4.42, 4.185, 12.369], [9.041, 8.372, 6.235], [1.997, 1.001, 15.172], [1.845, 1.586, 6.566], [7.809, 8.616, 12.66], [5.596, 4.886, 7.61], [3.144, 3.235, 12.679], [6.194, 10.023, 9.571], [3.397, 1.702, 6.156], [9.277, 0.002, 11.768], [3.217, 5.222, 8.349], [0.969, 8.95, 8.224], [6.674, 5.241, 5.349], [6.517, 7.833, 24.225], [9.831, 2.588, 20.99], [10.473, 6.094, 24.598], [1.291, 9.661, 20.754], [5.134, 0.98, 20.497], [6.145, 2.521, 19.643], [2.415, 9.59, 24.645], [5.22, 9.582, 24.594], [2.734, 4.335, 22.821], [0.014, 4.346, 22.635], [3.955, 9.615, 20.919], [4.02, 2.667, 21.072], [2.416, 6.084, 24.639], [7.99, 0.836, 22.834], [6.516, 0.833, 24.221], [7.662, 9.587, 24.651], [2.882, 7.537, 17.319], [0.02, 0.837, 22.638], [9.115, 7.661, 15.054], [10.466, 2.598, 24.589], [2.74, 0.835, 22.83], [0.64, 7.302, 16.683], [5.27, 7.827, 22.636], [7.992, 7.84, 22.84], [2.527, 10.017, 19.106], [6.252, 3.782, 16.454], [1.357, 6.015, 20.685], [5.263, 4.332, 22.628], [2.41, 2.589, 24.64], [2.713, 3.341, 14.239], [0.132, 4.482, 20.548], [9.388, 4.361, 18.892], [6.344, 5.626, 16.664], [0.022, 7.851, 22.645], [1.856, 7.997, 19.019], [7.986, 4.341, 22.828], [3.854, 6.084, 23.112], [7.657, 2.586, 24.64], [9.104, 6.09, 23.124], [1.266, 4.339, 24.218], [1.473, 9.652, 15.198], [5.269, 0.829, 22.633], [9.272, 9.45, 21.006], [5.219, 6.078, 24.59], [5.173, 7.982, 20.368], [3.407, 2.775, 16.657], [0.465, 7.766, 20.482], [8.084, 9.394, 19.332], [5.215, 2.585, 24.587], [7.959, 9.324, 17.279], [2.443, 9.541, 17.106], [1.272, 7.84, 24.228], [1.266, 0.839, 24.223], [4.445, 6.12, 20.893], [3.855, 9.586, 23.117], [7.662, 6.083, 24.649], [9.1, 2.59, 23.115], [4.375, 8.065, 18.568], [10.472, 9.598, 24.609], [3.85, 2.586, 23.11], [1.068, 3.136, 16.534], [6.411, 5.219, 18.904], [6.387, 9.951, 20.15], [8.233, 6.054, 19.129], [8.126, 6.531, 17.184], [6.512, 4.334, 24.216], [10.406, 0.669, 20.547], [9.108, 9.59, 23.129], [2.74, 7.838, 22.833], [5.132, 4.257, 20.356], [4.069, 0.825, 18.84], [9.29, 6.078, 20.945], [4.588, 6.606, 16.227], [1.089, 0.963, 18.917], [3.596, 9.531, 12.753], [6.0, 0.128, 12.67], [10.044, 2.426, 17.979], [8.674, 1.613, 16.562], [5.302, 2.349, 17.59], [7.73, 0.273, 16.258], [1.372, 3.562, 19.132], [10.248, 9.604, 16.259], [3.994, 3.996, 18.708], [8.458, 6.206, 14.244], [9.659, 8.003, 16.692], [1.851, 3.757, 11.845], [9.573, 7.842, 18.835], [4.482, 7.517, 14.63], [8.97, 0.723, 19.125], [9.192, 4.956, 14.873], [2.457, 3.934, 17.868], [7.829, 10.393, 14.553], [2.288, 5.511, 17.433], [0.82, 9.671, 13.29], [5.77, 8.732, 14.462], [6.161, 0.683, 16.568], [7.1, 7.589, 19.911], [4.385, 0.147, 11.958]]}, "structure_after_r2SCAN": {"cell_angstrom": [10.5, 10.5, 30.0], "elements": "O Si O O O O O O Si Si O O O Si O O O Si O O Si O O O Si Si O Si Si Si Si O O O O O O Si Si O Si O Si O O O O O Si Si O O O Si O O O Si O O Si O Si O O Si Si O O O O O Hf O O O Hf O O O O O O O O O Hf O Hf O O O O O O O Hf O O O O O Hf O Hf O O O Hf O Hf Hf Hf O O O Hf O Hf Hf O O O Hf Hf O Hf O Hf O O Hf O O O Hf O Hf Hf Hf O Hf O O O O O O Lu O Lu V O O O V V O O V O O V O O O O O O V", "tags": "11000011000111110101000110110001100010001001010111000100100101010110100021211122221122221212212211122111121222221212111121122122212211111212211111111111111111111111111111", "positions_angstrom": [[9.716, 3.845, 12.175], [0.73, 1.197, 9.433], [7.84, 9.416, 5.817], [8.157, 5.403, 7.606], [1.144, 0.239, 6.063], [3.814, 4.537, 5.804], [7.376, 9.113, 10.285], [6.834, 1.0, 9.811], [5.002, 1.686, 6.339], [2.759, 5.348, 6.767], [5.724, 2.92, 5.593], [3.504, 8.055, 15.122], [4.841, 10.008, 10.44], [2.74, 2.61, 15.524], [7.105, 4.423, 11.674], [4.983, 6.845, 13.255], [7.448, 3.324, 9.114], [8.664, 4.887, 11.54], [1.737, 1.59, 8.185], [3.782, 1.807, 12.254], [8.158, 5.497, 5.978], [0.932, 2.723, 5.865], [3.029, 6.828, 6.185], [9.103, 5.078, 9.99], [8.651, 9.154, 11.291], [9.995, 9.21, 8.869], [9.794, 8.483, 10.323], [0.51, 3.01, 11.727], [6.322, 9.556, 6.383], [4.019, 7.942, 6.801], [8.679, 4.283, 8.656], [5.309, 5.669, 10.153], [8.818, 6.267, 12.368], [1.177, 5.092, 6.665], [6.14, 9.698, 8.001], [0.122, 8.522, 5.82], [0.621, 1.731, 12.706], [4.744, 5.787, 8.663], [5.435, 4.437, 6.048], [9.903, 0.354, 8.918], [5.583, 4.392, 11.132], [5.652, 0.36, 5.722], [0.051, 3.935, 6.443], [7.086, 6.537, 14.789], [9.838, 3.474, 7.838], [5.229, 3.068, 10.244], [8.956, 8.503, 7.856], [1.337, 0.268, 10.664], [0.541, 0.207, 12.14], [6.213, 2.337, 9.201], [4.578, 7.365, 8.237], [5.369, 8.294, 5.969], [9.338, 4.465, 5.489], [7.14, 9.762, 13.626], [8.583, 6.984, 5.578], [2.973, 9.179, 6.71], [0.276, 2.558, 10.182], [1.333, 9.26, 6.667], [5.412, 1.902, 7.884], [4.512, 4.328, 12.327], [9.041, 8.372, 6.235], [2.564, 1.092, 15.098], [1.845, 1.586, 6.566], [7.925, 8.684, 12.691], [5.596, 4.886, 7.61], [3.28, 3.336, 12.635], [6.257, 10.016, 9.583], [3.397, 1.702, 6.156], [9.446, -0.018, 11.791], [3.217, 5.222, 8.349], [0.969, 8.95, 8.224], [6.674, 5.241, 5.349], [7.198, 8.042, 24.16], [10.496, 2.779, 20.888], [11.155, 6.303, 24.534], [1.959, 9.847, 20.677], [5.766, 1.162, 20.426], [6.778, 2.706, 19.558], [3.097, 9.799, 24.581], [5.902, 9.791, 24.53], [3.415, 4.544, 22.757], [0.696, 4.555, 22.57], [4.613, 9.827, 20.866], [4.672, 2.868, 21.001], [3.097, 6.294, 24.575], [8.671, 1.045, 22.769], [7.197, 1.042, 24.157], [8.343, 9.796, 24.586], [3.46, 7.65, 17.266], [0.702, 1.046, 22.573], [9.667, 7.723, 14.863], [11.147, 2.806, 24.524], [3.421, 1.044, 22.766], [1.191, 7.376, 16.586], [5.952, 8.036, 22.572], [8.674, 8.049, 22.776], [3.165, 10.16, 18.996], [6.906, 3.914, 16.386], [2.011, 6.215, 20.661], [5.944, 4.541, 22.564], [3.091, 2.798, 24.576], [2.945, 3.493, 14.2], [0.794, 4.689, 20.496], [10.06, 4.587, 18.827], [6.931, 5.737, 16.73], [0.704, 8.06, 22.581], [2.436, 8.156, 18.938], [8.668, 4.55, 22.764], [4.535, 6.293, 23.047], [8.338, 2.796, 24.575], [9.786, 6.299, 23.06], [1.947, 4.548, 24.153], [2.178, 9.699, 15.003], [5.95, 1.038, 22.569], [9.923, 9.648, 20.932], [5.9, 6.287, 24.526], [5.815, 8.199, 20.29], [4.0, 2.912, 16.528], [1.107, 7.955, 20.424], [8.741, 9.574, 19.256], [5.896, 2.794, 24.522], [8.704, 9.454, 17.172], [2.992, 9.648, 16.986], [1.953, 8.049, 24.164], [1.948, 1.048, 24.158], [5.116, 6.322, 20.815], [4.537, 9.795, 23.052], [8.343, 6.292, 24.584], [9.781, 2.799, 23.05], [4.922, 8.336, 18.534], [11.153, 9.807, 24.544], [4.532, 2.795, 23.046], [1.651, 3.238, 16.569], [7.082, 5.401, 18.857], [7.039, 10.157, 20.05], [8.92, 6.276, 19.053], [8.74, 6.701, 17.092], [7.193, 4.543, 24.152], [11.073, 0.848, 20.48], [9.79, 9.799, 23.064], [3.422, 8.047, 22.768], [5.76, 4.447, 20.273], [4.691, 1.004, 18.763], [9.946, 6.285, 20.885], [5.128, 6.617, 16.357], [1.73, 1.135, 18.842], [3.792, 9.757, 13.019], [6.225, 0.29, 12.714], [10.628, 2.596, 18.0], [9.519, 1.711, 16.383], [5.887, 2.504, 17.525], [8.479, 0.428, 16.177], [2.044, 3.715, 19.134], [10.883, 9.656, 15.999], [4.64, 4.177, 18.594], [8.727, 6.423, 14.15], [10.237, 8.12, 16.52], [1.952, 3.762, 11.809], [10.205, 8.014, 18.787], [5.18, 7.496, 14.667], [9.614, 0.901, 19.05], [9.261, 5.064, 14.753], [3.056, 4.066, 17.815], [8.247, 10.578, 14.467], [2.814, 5.626, 17.4], [1.139, 9.72, 13.243], [6.108, 9.009, 14.619], [6.985, 0.88, 16.71], [7.725, 7.788, 19.801], [4.589, 0.254, 12.06]]}, "run_times": ["melt and quench of 2 cells with the learned potential PET-MAD, 64 runs (170 atoms): 2,165 to 5,495 s each on 4 vCPUs (AMD EPYC, Intel Xeon).", "r²SCAN relaxation, 128 runs (170 atoms): 115 to 897 s each on 16 vCPUs (AMD EPYC, Intel Xeon).", "HSE06 single point, 4 runs (170 atoms): 672 to 1,406 s each on 16 vCPUs (AMD EPYC, Intel Xeon)."]}